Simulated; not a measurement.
{"formula": "SmBO3", "space_group": "P-1", "property": "surface energy and band edges", "of": {"face": "(0 1 0)", "termination": "O, with O at 0.85 Å and SmB at 1.16 Å beneath it as cut"}, "method": {"name": "r²SCAN on a slab, with HSE06 for the band edges that are marked so", "program": "our DFT code", "known_error": "In our tests on ten faces, ionisation energies were on average 0.4 eV off in HSE06 and 0.8 in r²SCAN, and up to 1.1 and 1.7 too low (MgO), and seven faces' affinities 0.3 and 0.4 eV off on average, and up to 0.9 and 1.2; the surface energy is untested."}, "notes": ["The band edges are the crystal's own, and leave out the face's states in the gap.", "The cut breaks 10.4 Sm–O (2.29 to 2.39 Å) bonds per nm², for the two new faces together.", "The band edges leave out the 4f levels of Sm, which may really lie in the gap and set the ionisation energy or the affinity.", "The slab is bare and stoichiometric. A learned potential (PET-OMat) chose its cut and starting positions, from which r²SCAN relaxed it, with its middle held. A reconstruction may have been missed.", "The remaining notes are on the crystal's structure and ground state.", "A measured crystal that otherwise matches it is reported with a distortion to a lower symmetry, which the calculated one lacks.", "A real form can lie above another if it is made at high pressure or temperature. DFT can also misrank two forms, as r²SCAN puts rutile above anatase, and hcp Co above bcc.", "Sm is calculated as trivalent, with its 4f electrons held in the core, so their moment and levels are left out. Its PAW file is pslibrary's, regenerated with an added f projector that was set by agreement with VASP.", "Sm's empty 4f level may really lie below the conduction band, and narrow the gap.", "The gap in r²SCAN is usually too narrow, unless a real 4f level lies inside it."], "caution": "The crystal's structure or ground state is in some doubt; see the notes after the results.", "structure": {"cell": {"a": 6.234, "b": 6.487, "c": 6.492, "alpha": 93.09, "beta": 107.9, "gamma": 107.44}, "sites": [["Sm", "2i", 0.0589, 0.3455, 0.271], ["Sm", "2i", 0.4377, 0.2178, 0.8133], ["B", "2i", 0.0228, 0.7861, 0.2405], ["B", "2i", 0.4906, 0.2712, 0.2763], ["O", "2i", 0.0305, 0.0262, 0.7706], ["O", "2i", 0.0892, 0.3636, 0.6464], ["O", "2i", 0.1499, 0.7169, 0.1281], ["O", "2i", 0.3752, 0.3845, 0.1279], ["O", "2i", 0.3781, 0.8343, 0.7971], ["O", "2i", 0.4541, 0.2662, 0.4708]], "relaxed_in": "r²SCAN", "starting_structure": "a calculated one from the Materials Project", "slab": {"atoms": 60, "thickness_A": 18.3, "surface_cell": {"a": 6.23, "b": 6.49, "gamma": 72.1}}}, "values": {"surface_energy_J_per_m2": 0.82, "ionisation_energy_eV": 7.58, "electron_affinity_eV": 1.77, "ionisation_energy_hse06_eV": 8.39, "electron_affinity_hse06_eV": 1.42, "gap_at_face_eV": 5.28, "filled_surface_states_above_valence_top_eV": 0.52, "tensile_surface_stress_averaged_over_directions_N_per_m": 1.4, "outer_atoms_move_out_from_slab_middle_A": {"O": -0.05}}, "ground_state": {"method": "r²SCAN", "program": "our DFT code", "energy_above_hull_meV_per_atom": 10, "magnetic_order_without_4f_moments": "none"}, "notes_on_the_results": {"notes": ["Another cut of this face gives 0.89 J/m².", "The remaining notes are on the crystal's structure and ground state.", "The crystal lies 10 meV per atom above another structure of this formula, one built by analogy with a form of GdBO₃, in space group C2/c."]}, "run_times": {"this_property": ["The learned potential PET-OMat, first guess at the structure, which DFT may not use (20 atoms): 14 s on 4 vCPUs (AMD EPYC).", "The learned potential PET-OMat, screening and relaxations of candidate slabs, 3 runs (at most 128 atoms): from 2.4 min (1 face) to 16 min (12 faces) on 16 vCPUs (AMD EPYC), summing to 21 min.", "Our DFT code, r²SCAN relaxation in a fixed cell, 8 runs (9 k-points, cell with vacuum): from 12 s (40 atoms, 5 steps) to 26 s (60 atoms, 6 steps) on 16 vCPUs (AMD EPYC), summing to 2.9 min.", "Our DFT code, r²SCAN single point, 10 runs: from 7 s (20 atoms, 80 k-points) to 36 s (60 atoms, 16 k-points, cell with vacuum) on 16 vCPUs (AMD EPYC), summing to 3.5 min.", "Our DFT code, r²SCAN single point, 6 runs: from 13 s to 21 s (both of those: 40 atoms, 4 k-points, cell with vacuum) on 4 vCPUs (AMD EPYC), summing to 92 s.", "Our DFT code, r²SCAN single point with band energies, 4 runs (60 atoms, 16 k-points, bands at 20 k-points, cell with vacuum): 40 to 48 s each on 16 vCPUs (AMD EPYC), summing to 2.8 min.", "Our DFT code, r²SCAN single point with band energies, 2 runs (20 atoms, bands at 1 k-point): 10 s (3×3×3 k-mesh) and 11 s (36 k-points) on 4 vCPUs (AMD EPYC).", "Our DFT code, HSE06 single point with band energies (20 atoms, 3×3×3 k-mesh, bands at 4 k-points): 90 s on 16 vCPUs (AMD EPYC).", "Our DFT code, HSE06 single point, 4 runs (40 atoms, 4 k-points, cell with vacuum): 2.6 to 5.0 min each on 16 vCPUs, summing to 15 min.", "Together these used 13 vCPU-hours.", "These runs were for 4 cuts of its faces together."]}}